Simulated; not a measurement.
{"formula": "Sr2MgSnO5", "space_group": "Cmc2_1", "property": "second-order optical susceptibility", "method": {"name": "r²SCAN perturbation theory to third order, for the electrons at low frequency with the ions held", "program": "The DFT code, with our own scripts for the figures over directions", "known_error": "In our tests on 17 crystals with gaps over 1.5 eV in r²SCAN, a main entry was typically 15% from the one measured with infrared light and at worst 3 times it, in NaNO₂, and small entries were far rougher."}, "notes": ["The response has local fields but no excitons, and keeps r²SCAN's own gap, which is about 2.8 eV on its k-mesh, though a mesh can miss the band edges.", "d is half of χ⁽²⁾, in Voigt's notation with x, y and z along a, b and c. Symmetry, and Kleinman's at low frequency, gives the entries that aren't listed, and all change sign in the inverted crystal.", "A powder's d is Kurtz and Perry's root mean square over orientations, which ignores phase matching. The largest d is a size, without its sign.", "Where a cation has a lone pair, as Pb, Bi and Sn can, r²SCAN can greatly overstate the polar distortion, as it did in PbTiO₃ and Sn₂P₂S₆.", "The values leave out spin–orbit coupling.", "The remaining notes are on the crystal's structure and ground state.", "The gap in r²SCAN is typically 20 to 30% too narrow, by our tests."], "values": {"powder_d_pm_per_V": 1.45, "largest_d_with_pump_and_harmonic_polarised_alike_pm_per_V": 2.48, "light_polarised_for_that_d": "at θ = 55° from z and φ = 90° from x", "d_pm_per_V": {"d32": 2.18, "d31": -0.95, "d33": -0.19}, "refractive_indices_for_light_polarised": {"along a": 1.947, "along b": 1.919, "along c": 1.844}, "miller_ratio_pm_per_V": 0.08}, "structure": {"cell": {"a": 3.326, "b": 13.493, "c": 11.055}, "sites": [["Sr", "4a", 0, 0.0913, 0], ["Sr", "4a", 0, 0.1382, 0.3762], ["Mg", "4a", 0, 0.4681, 0.2242], ["Sn", "4a", 0, 0.2161, 0.6567], ["O", "4a", 0, 0.064, 0.6375], ["O", "4a", 0, 0.2747, 0.0297], ["O", "4a", 0, 0.3069, 0.2744], ["O", "4a", 0, 0.3667, 0.6795], ["O", "4a", 0, 0.4945, 0.8922]], "relaxed_in": "r²SCAN", "starting_structure": "a calculated one from the Alexandria database"}, "ground_state": {"method": "r²SCAN", "program": "dft", "energy_above_hull_meV_per_atom": 108, "magnetic_order": "none"}, "notes_on_the_results": {"notes": ["Miller's ratio is the powder's d over the cube of the mean linear susceptibility. The run bounds its own numerical error at 0.02 pm/V in an entry of d."]}, "run_times": {"this_property": ["r²SCAN DFPT Raman tensors and χ⁽²⁾ with their ground state (18 atoms, 98 k-points, further k-points of its own for the field's response): 2.4 min on 16 vCPUs (Intel Xeon)."]}}